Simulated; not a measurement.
{"formula": "Sr4As", "space_group": "Pm-3m", "property": "electric field gradients and quadrupole couplings", "method": {"name": "r²SCAN+rVV10", "program": "dft", "known_error": "In our tests on 74 crystals, none a known magnet or with a U, 83 quadrupole couplings lay typically 10% from the measured ones, but small ones can be far off, and in four salts with nearly degenerate d orbitals Fe's Mössbauer splittings were mostly 1.6 to 3 times too large."}, "notes": ["The gradients are for atoms at rest. Vzz is the tensor's principal value of largest size. A coupling is the size of eQVzz/h, for the isotope's tabulated quadrupole moment Q (Stone, IAEA, INDC(NDS)-0833, 2021). A site's number counts its element's sites in the structure's order.", "The gradients are those of the magnetic state, whose order, uneven filling of the orbitals or slight distortion can give a site a gradient or an asymmetry that the structure's symmetry forbids. Where it makes a site's atoms differ, the largest is given. An NQR line leaves out the hyperfine field of that order, which would split it."], "caution": "The crystal's structure or ground state is in some doubt; see the notes after the results.", "values": {"sites": {"Sr1": {"Vzz_1e21_V_per_m2": 0.0}, "Sr2": {"Vzz_1e21_V_per_m2": -12.5, "asymmetry": 0.0, "Vzz_axis": "along ⟨100⟩ (towards a neighbouring As)", "isotope": "87Sr", "quadrupole_coupling_size_MHz": 92.3, "highest_NQR_line_MHz": 15.4}, "As": {"Vzz_1e21_V_per_m2": 0.0}}}, "structure": {"cell": {"a": 6.17}, "sites": [["Sr", "1a", 0, 0, 0], ["Sr", "3c", 0, 0.5, 0.5], ["As", "1b", 0.5, 0.5, 0.5]], "relaxed_in": "r²SCAN+rVV10", "starting_structure": "a calculated one from the Alexandria database"}, "ground_state": {"method": "r²SCAN+rVV10", "program": "dft", "energy_above_hull_meV_per_atom": 115, "magnetic_order": "ferromagnetic", "kind_of_order_is_decided_in_this_method": false}, "notes_on_the_results": {"notes": ["The remaining notes are on the crystal's structure and ground state.", "The magnetic order is undecided, since the lowest states are too close to rank with confidence. DFT often gives a metal weak moments that the real one lacks, so this one's may not be real."]}, "run_times": {"this_property": ["r²SCAN+rVV10 single point with electric field gradients (5 atoms, 13×13×13 k-mesh, spin-polarised): 38 s on 16 vCPUs (Intel Xeon).", "r²SCAN+rVV10 single point with electric field gradients (5 atoms, 864 k-points, spin-polarised): 82 s on 4 vCPUs (Intel Xeon).", "Together these used 16 vCPU-minutes."]}}